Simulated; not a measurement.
{"formula": "Pb4Zr3TiO12", "space_group": "I4mm", "property": "core-level shift in X-ray photoemission", "of": {"line": "Ti 2p", "reference": "titanium, in space group 194"}, "method": {"name": "r²SCAN without spin–orbit coupling, with a core electron taken out of one atom in a supercell of 80 atoms, and the valence electrons relaxed (ΔSCF). Our own script subtracts the reference crystal's result", "program": "VASP 6.6.1, with our DFT code and pydefect 0.10.1 for a charged supercell's images", "known_error": "In our tests on 16 lines of oxides with a gap, 11 shifts were 0.4 to 1.5 eV above the measured ones, by 1.1 on average, and the others, which were Ti's and those of the narrow-gap Bi₂O₂Se, were up to 0.8 below them."}, "notes": ["The hole leaves the supercell charged. The screening part includes a correction of +0.35 eV for its periodic images, with the electrons' permittivity of 5.5 to 5.8 that our DFT code gives in r²SCAN.", "Counted from the valence band's top, as the known error's measurements of such crystals are too, a shift tells as much of that top as of the atom's charge. Counted from the Fermi level, as most spectra are, the line would lie higher by up to that top's real distance from the conduction band. The top is r²SCAN's, whose error differs between kinds of state, so a small shift between two crystals with unlike tops may be the functional's.", "A positive shift is a higher binding energy than the reference's. The initial-state part is from the level's depth in the ground state, and the screening part is positive where the hole is screened less well than in the reference. Satellites, vibrations and surfaces are left out.", "The level's depth is from the crystal's own cell, and the screening part from two runs of the supercell with the same settings, with the hole and without. There the hole's atom is a species of its own, and the others may have softer PAW files.", "The reference was calculated at its measured structure.", "The remaining notes are on the crystal's structure and ground state.", "The gap in r²SCAN is typically 20 to 30% too narrow, by our tests.", "With spin–orbit coupling a gap in r²SCAN is usually too narrow, so it needn't be nearer the real one than the gap without."], "values": {"binding_energy_from_the_valence_band_top_eV": 455.49, "binding_energy_shift_eV": 1.69, "initial_state_part_eV": -0.13, "screening_part_eV": 1.82, "counted_from": "the valence band's top", "reference_counted_from": "the Fermi level"}, "structure": {"cell": {"a": 8.148, "c": 8.56}, "sites": [["Pb", "8c", 0.2385, 0.2385, 0], ["Zr", "2a", 0, 0, 0.2901], ["Zr", "4b", 0, 0.5, 0.2836], ["Ti", "2a", 0, 0, 0.774], ["O", "2a", 0, 0, 0.0598], ["O", "2a", 0, 0, 0.57], ["O", "4b", 0, 0.5, 0.0535], ["O", "8d", 0.2405, 0, 0.8204], ["O", "8d", 0.2511, 0, 0.3276]], "relaxed_in": "r²SCAN", "starting_structure": "an ordered model of a disordered alloy, made by putting other elements into a structure from the Materials Project or the Crystallography Open Database and relaxing it with the learned potential PET-OMat"}, "ground_state": {"method": "r²SCAN", "program": "our DFT code", "energy_above_hull_meV_per_atom": 40, "magnetic_order": "none"}, "notes_on_the_results": {"notes": ["The remaining notes are on the crystal's structure and ground state.", "Another structure of this formula, one from the Materials Project in space group Pm, lies 9 meV per atom below the crystal."]}, "run_times": {"this_property": ["Our DFT code, r²SCAN DFPT permittivity and Born charges with their ground state (20 atoms, 4×4×4 k-mesh, further k-points of its own for the field's response): 21 s on 16 vCPUs (AMD EPYC).", "pydefect, image-charge correction: 2 s on 4 vCPUs (AMD EPYC).", "Its runs, timed or not, include those on its reference."]}}